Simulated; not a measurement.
{"formula": "Rb9Au3O2", "space_group": "P-3m1", "property": "Bader charges", "method": {"name": "r²SCAN, with Bader's analysis of the density", "program": "our DFT code", "known_error": "In our tests on over 100 crystals, our DFT code's and VASP's mean charges of an element differed by 0.01 e in the median, and by about 0.3 e at most, in perchlorates, where our DFT code's match a calculation with all the electrons."}, "notes": ["Sites are numbered by element in the order of the structure's list, and are given only where an element's atoms differ by 0.05 e or more.", "A Bader charge is not an oxidation state: in a salt it's usually smaller, and in an alloy it also counts how the atoms share the space.", "Our own script averages the atoms' charges, and gives any maximum of the density on a bond between two like atoms of a non-metal or metalloid to those atoms.", "Electrons between the atoms, as in an electride, count as an atom's unless the density has a maximum there.", "The values leave out spin–orbit coupling."], "values": {"mean_charges_e": {"Rb": 0.7, "Au": -1.1, "O": -1.48}, "charges_of_unlike_sites_e": {"Rb1": 0.76, "Rb2": 0.67, "Au1": -1.06, "Au2": -1.11}, "mean_basin_volumes_Å3": {"Rb": 32.9, "Au": 60.4, "O": 19.7}, "electrons_outside_the_atoms_per_formula_unit": 0.04}, "structure": {"cell": {"a": 7.874, "c": 9.664}, "sites": [["Rb", "3e", 0.5, 0, 0], ["Rb", "6i", 0.1758, 0.8242, 0.3201], ["Au", "1a", 0, 0, 0], ["Au", "2d", "1/3", "2/3", 0.6521], ["O", "2d", "1/3", "2/3", 0.168]], "relaxed_in": "r²SCAN", "starting_structure": "a calculated one from the Alexandria database"}, "ground_state": {"method": "r²SCAN", "program": "our DFT code", "energy_above_hull_meV_per_atom": 25, "magnetic_order": "none"}, "notes_on_the_results": {"notes": ["The density has maxima away from the nuclei, whose 0.04 electrons per formula unit belong to no atom."]}, "run_times": {"this_property": ["Our DFT code, r²SCAN single point with Bader charges (14 atoms, 240 k-points): 16 s on 16 vCPUs (Intel Xeon)."]}}